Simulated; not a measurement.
{"material": "amorphous SiO₂/largely crystalline HfO₂ with an oxide layer of 75% Be and 25% Ce", "family": "dipole layers between amorphous silica and largely crystalline hafnia", "design": {"dopant": "Be", "codopant": "Ce", "share": 25}, "added_cations_1e14_per_cm2": {"Be": 5.44, "Ce": 1.81}, "method": "Learned potentials made this structure. NEP89 quenched the two films, and PET-MAD relaxed them, and then, with every mass set to 25 u, melted the middle of the stack at 5000 K, held it at 3200 K for 4.5 ps, cooled it to 1400 K in 9 ps and then to 100 K, and relaxed it. r²SCAN at 500 eV (PAW, Γ point, dipole correction) then relaxed it for up to 12 steps, towards 0.12 eV/Å. Atoms tagged 0 stayed where the potentials put them, and those tagged 2 moved as one body. The undoped stacks' and crystalline oxides' values were calculated beforehand in the DFT code, with the same PAW files. A threshold shift is the vacuum step of a blank, which is the same stack with a layer of HfO₂, less this stack's.", "check_against_measurements": "This method missed its check: for six elements, differences between mean shifts were 0.32 V off, where 0.25 was allowed and predicting no change gives 0.44. That supports a large change's direction, and not its size. The other quantities are unchecked. No measured shift was compared for Be. No measured shift was compared for Ce.", "limits": "There is no silicon channel, gate metal or fixed charge, and the layer was put at the interface by hand. The potentials have no explicit long-range electrostatics. PET-MAD's energies favour large dipoles more than r²SCAN's do, so it probably exaggerates differences between layers. The slab's free faces can set its gap. The melt's height is fixed by an assumed volume for each oxide, which the added thickness mostly repeats.", "note": "This is one small glass. Its step scatters from glass to glass by 0.6 to 1.2 V, depending on the layer, so only the mean of many is a prediction. A state's shares are as the DFT code divides it among the atoms, and another division would give other shares.", "zero_of_the_shifts": "The blank only adds HfO₂ to HfO₂, which should shift nothing, yet its vacuum step lies 0.26 ± 0.05 V from that of the stack with no layer, for an unknown cause. So the zero of these shifts is unsure by about that much, and those from the blank were mostly more negative than the measured ones. This layer's mean shift is negative from the blank and positive from the stack with no layer, so the calculation doesn't show which way it moves a threshold.", "threshold_shift_of_all_cells_V": {"mean": -0.1, "standard_error": 0.067, "cells": 124, "mean_from_the_stack_with_no_layer": 0.153}, "left_out_of_the_mean_because": "the gap was under 0.2 eV", "r2SCAN": {"vacuum_step_hafnia_less_silica_eV": -2.452, "slab_gap_eV": 0.06, "highest_filled_state_shares": {"O": 0.94, "Si": 0.04, "Hf": 0.0, "Ce": 0.0, "Be": 0.02}, "lowest_empty_state_shares": {"O": 0.04, "Si": 0.0, "Hf": 0.0, "Ce": 0.95, "Be": 0.0}, "threshold_shift_V": 0.524, "largest_force_left_eV_per_angstrom": 0.118, "dopants": {"Be": {"effective_coordination_number": 3.02, "oxygen_bond_angstrom": 1.548, "share_of_its_oxygens_on_Si": 0.65, "share_of_its_oxygens_on_Hf": 0.41}, "Ce": {"effective_coordination_number": 5.82, "oxygen_bond_angstrom": 2.333, "share_of_its_oxygens_on_Si": 0.46, "share_of_its_oxygens_on_Hf": 0.69}}, "Si_O_Si_bridges": 39, "oxygens_on_one_Si": 18, "O_O_bonds": 0}, "structure_from_the_learned_potentials": {"cell_angstrom": [10.5, 10.5, 28.0], "elements": "O O O O Si O O Si Si Si O O Si O O O O Si Si O O O O O Si Si O Si O O O O O Si Si Si O Si Si Si Si O O O O O O Si O O O O O O O O O O Si Si Si O O Si O O Si O O O Si O O O O O Hf O O Hf O O O O Hf O O O O O O O Hf O Hf O Hf O O Hf O O Hf Hf Hf Hf O Hf Hf O O Hf O O Hf O O O O O O Hf Hf O Hf O O O O O Hf Hf Hf O O Hf O Hf O O Hf O O O O O O Ce O Be Be Be O O O Be O Be Be O Ce O", "tags": "101101000001100010010001011001010111111110001101100101011110111010010001211112222122122111112211122211121112211212122121211121121212222212211222111111111111111111", "positions_angstrom": [[3.09, 7.006, 12.133], [8.428, 9.501, 7.389], [1.231, 2.568, 9.58], [9.289, 3.796, 10.986], [6.46, 1.243, 5.913], [6.992, 0.006, 14.489], [7.334, 5.438, 5.63], [0.918, 10.482, 6.427], [5.293, 10.36, 8.158], [8.407, 6.592, 6.088], [3.147, 2.494, 5.996], [9.918, 7.078, 15.163], [7.702, 9.415, 13.519], [2.041, 4.934, 5.966], [6.105, 4.55, 7.879], [6.341, 0.931, 7.505], [5.475, 10.398, 9.764], [0.314, 2.493, 8.24], [7.405, 8.448, 8.085], [2.773, 8.556, 9.863], [0.814, 1.424, 7.149], [8.409, 8.034, 5.258], [5.873, 8.886, 7.696], [4.824, 5.206, 10.129], [0.693, 5.272, 6.834], [5.639, 10.078, 11.361], [5.394, 1.155, 11.898], [3.574, 0.929, 6.041], [9.287, 2.164, 8.633], [5.876, 3.612, 11.84], [3.861, 0.274, 7.517], [4.464, 9.132, 11.825], [2.281, 0.068, 5.529], [1.361, 9.056, 9.181], [4.529, 6.104, 15.995], [10.481, 4.624, 11.749], [0.765, 0.817, 18.826], [0.203, 6.402, 9.469], [8.988, 2.364, 10.273], [10.443, 5.647, 14.587], [2.984, 8.475, 11.527], [7.872, 6.982, 7.58], [10.147, 10.115, 5.478], [5.003, 0.852, 5.243], [7.021, 9.598, 12.036], [0.305, 7.996, 9.739], [0.218, 3.897, 7.498], [5.958, 2.279, 10.885], [2.133, 1.409, 11.778], [9.927, 5.966, 6.063], [1.153, 6.205, 8.061], [9.276, 9.704, 13.547], [7.592, 0.254, 5.252], [1.913, 9.362, 12.327], [3.555, 4.084, 8.007], [7.459, 1.962, 10.473], [5.076, 5.538, 12.949], [7.091, 6.065, 11.27], [1.011, 1.319, 10.614], [6.264, 4.364, 6.248], [5.751, 5.283, 11.469], [9.965, 1.349, 11.106], [9.162, 6.064, 9.566], [4.898, 4.13, 8.92], [9.922, 5.548, 13.022], [6.743, 2.852, 5.798], [3.355, 4.049, 6.381], [0.931, 3.551, 12.524], [0.94, 9.397, 7.631], [4.732, 4.597, 5.692], [8.635, 9.6, 5.78], [7.488, 8.221, 9.663], [4.551, 9.623, 20.942], [0.414, 9.351, 17.369], [1.395, 5.016, 14.913], [2.764, 7.849, 19.031], [9.63, 4.474, 17.56], [7.32, 0.877, 22.702], [2.022, 9.622, 20.736], [0.78, 2.624, 22.324], [7.32, 7.88, 22.713], [8.285, 6.118, 17.059], [7.319, 4.372, 22.708], [4.876, 4.378, 22.75], [5.108, 3.41, 13.924], [4.876, 7.872, 22.753], [4.555, 2.626, 20.937], [8.528, 7.861, 19.013], [8.471, 0.849, 19.073], [0.725, 4.347, 18.856], [3.181, 4.259, 19.165], [5.94, 6.714, 16.554], [6.025, 2.624, 22.33], [9.798, 9.623, 20.945], [7.408, 1.769, 15.271], [4.913, 2.931, 17.826], [6.745, 2.832, 18.665], [4.878, 0.876, 22.753], [7.271, 6.132, 20.753], [6.023, 9.623, 22.334], [3.628, 5.618, 17.271], [0.364, 6.4, 17.638], [9.737, 0.656, 17.49], [0.774, 6.124, 22.326], [1.746, 2.581, 18.625], [2.158, 9.733, 18.491], [3.274, 0.973, 19.054], [3.437, 7.874, 21.221], [6.019, 6.125, 22.334], [2.586, 2.375, 16.737], [5.28, 1.867, 15.31], [8.684, 7.876, 21.235], [1.019, 0.816, 14.074], [7.269, 9.625, 20.748], [6.88, 6.447, 18.561], [4.554, 6.126, 20.934], [10.132, 4.378, 22.755], [8.352, 9.572, 17.046], [2.073, 7.877, 22.7], [7.866, 2.77, 17.031], [9.8, 6.128, 20.94], [2.075, 5.981, 18.624], [7.105, 9.636, 18.658], [6.054, 0.734, 18.025], [3.44, 4.375, 21.218], [0.072, 2.628, 17.219], [8.377, 4.31, 19.096], [2.026, 2.626, 20.736], [5.882, 8.116, 18.799], [2.073, 4.371, 22.693], [4.305, 1.186, 16.996], [3.442, 0.874, 21.219], [8.688, 4.376, 21.233], [10.133, 0.876, 22.753], [9.802, 2.628, 20.941], [0.778, 9.622, 22.326], [3.172, 2.973, 13.628], [8.69, 0.875, 21.23], [2.073, 0.872, 22.69], [5.861, 4.763, 18.821], [9.574, 7.838, 17.038], [2.024, 6.13, 20.74], [10.131, 7.872, 22.757], [7.275, 2.63, 20.747], [9.517, 4.518, 15.413], [1.178, 0.02, 9.772], [0.852, 5.49, 10.69], [1.18, 2.835, 15.031], [3.83, 6.902, 14.828], [2.248, 2.811, 12.428], [10.062, 0.244, 14.271], [4.443, 4.368, 18.201], [9.416, 1.128, 15.441], [5.181, 4.701, 15.396], [7.376, 7.849, 14.056], [3.881, 6.585, 13.329], [3.301, 9.977, 16.936], [1.785, 0.221, 12.859], [7.934, 6.814, 10.136], [7.177, 3.324, 14.127], [7.371, 5.956, 14.784], [5.082, 2.664, 9.587]]}, "structure_after_r2SCAN": {"cell_angstrom": [10.5, 10.5, 28.0], "elements": "O O O O Si O O Si Si Si O O Si O O O O Si Si O O O O O Si Si O Si O O O O O Si Si Si O Si Si Si Si O O O O O O Si O O O O O O O O O O Si Si Si O O Si O O Si O O O Si O O O O O Hf O O Hf O O O O Hf O O O O O O O Hf O Hf O Hf O O Hf O O Hf Hf Hf Hf O Hf Hf O O Hf O O Hf O O O O O O Hf Hf O Hf O O O O O Hf Hf Hf O O Hf O Hf O O Hf O O O O O O Ce O Be Be Be O O O Be O Be Be O Ce O", "tags": "101101000001100010010001011001010111111110001101100101011110111010010001211112222122122111112211122211121112211212122121211121121212222212211222111111111111111111", "positions_angstrom": [[3.058, 7.096, 11.929], [8.428, 9.501, 7.389], [1.236, 2.585, 9.564], [9.245, 3.881, 10.941], [6.46, 1.243, 5.913], [7.103, 0.343, 14.249], [7.334, 5.438, 5.63], [0.918, 10.482, 6.427], [5.293, 10.36, 8.158], [8.407, 6.592, 6.088], [3.147, 2.494, 5.996], [9.972, 7.437, 14.973], [7.846, 9.682, 13.399], [2.041, 4.934, 5.966], [6.105, 4.55, 7.879], [6.341, 0.931, 7.505], [5.523, 10.46, 9.744], [0.314, 2.493, 8.24], [7.405, 8.448, 8.085], [2.917, 8.826, 9.785], [0.814, 1.424, 7.149], [8.409, 8.034, 5.258], [5.873, 8.886, 7.696], [4.863, 5.263, 10.084], [0.693, 5.272, 6.834], [5.761, 10.109, 11.305], [5.391, 1.146, 11.887], [3.574, 0.929, 6.041], [9.287, 2.164, 8.633], [5.816, 3.672, 11.838], [3.861, 0.274, 7.517], [4.711, 9.007, 11.754], [2.281, 0.068, 5.529], [1.425, 9.138, 9.171], [4.492, 6.494, 15.804], [10.433, 4.724, 11.676], [0.654, 1.31, 18.627], [0.301, 6.438, 9.476], [8.97, 2.422, 10.259], [10.409, 5.974, 14.428], [3.14, 8.604, 11.428], [7.872, 6.982, 7.58], [10.147, 10.115, 5.478], [5.003, 0.852, 5.243], [7.222, 9.77, 11.9], [0.532, 7.991, 9.826], [0.218, 3.897, 7.498], [5.924, 2.307, 10.905], [2.15, 1.561, 11.728], [9.927, 5.966, 6.063], [1.153, 6.205, 8.061], [9.421, 9.926, 13.53], [7.592, 0.254, 5.252], [2.229, 9.557, 12.336], [3.555, 4.084, 8.007], [7.442, 2.046, 10.511], [5.083, 5.715, 12.85], [7.156, 6.088, 11.287], [0.988, 1.366, 10.614], [6.264, 4.364, 6.248], [5.782, 5.344, 11.409], [9.959, 1.472, 11.158], [9.246, 6.182, 9.623], [4.898, 4.13, 8.92], [9.918, 5.767, 12.871], [6.743, 2.852, 5.798], [3.355, 4.049, 6.381], [0.834, 3.657, 12.542], [0.94, 9.397, 7.631], [4.732, 4.597, 5.692], [8.635, 9.6, 5.78], [7.487, 8.242, 9.669], [4.481, 10.078, 20.742], [0.315, 9.858, 17.148], [1.313, 5.295, 14.857], [2.696, 8.331, 18.846], [9.688, 5.06, 17.404], [7.25, 1.332, 22.502], [1.952, 10.077, 20.536], [0.71, 3.079, 22.124], [7.249, 8.335, 22.514], [8.263, 6.594, 16.856], [7.249, 4.828, 22.508], [4.806, 4.833, 22.55], [5.02, 3.693, 13.875], [4.806, 8.327, 22.553], [4.485, 3.081, 20.737], [8.463, 8.326, 18.794], [8.381, 1.283, 18.931], [0.728, 4.85, 18.69], [3.158, 4.705, 18.962], [5.93, 7.085, 16.321], [5.954, 3.079, 22.131], [9.728, 10.078, 20.745], [7.466, 2.107, 15.015], [4.887, 3.359, 17.611], [6.704, 3.201, 18.476], [4.808, 1.331, 22.553], [7.201, 6.588, 20.553], [5.953, 10.078, 22.134], [3.604, 6.1, 17.103], [0.308, 6.941, 17.508], [9.607, 1.21, 17.32], [0.704, 6.579, 22.127], [1.697, 3.043, 18.436], [2.035, 10.19, 18.288], [3.169, 1.43, 18.858], [3.366, 8.329, 21.022], [5.949, 6.58, 22.134], [2.551, 2.768, 16.561], [5.34, 2.145, 15.184], [8.614, 8.331, 21.035], [1.184, 0.997, 14.042], [7.199, 10.08, 20.549], [6.838, 6.879, 18.35], [4.483, 6.581, 20.734], [10.062, 4.833, 22.555], [8.266, 10.087, 16.835], [2.003, 8.332, 22.5], [7.848, 2.777, 16.874], [9.73, 6.583, 20.741], [2.057, 6.469, 18.431], [7.044, 10.052, 18.481], [5.896, 1.132, 18.051], [3.369, 4.83, 21.019], [0.026, 3.155, 17.039], [8.361, 4.702, 18.831], [1.956, 3.082, 20.536], [5.819, 8.528, 18.566], [2.003, 4.826, 22.493], [4.266, 1.568, 16.88], [3.371, 1.329, 21.019], [8.617, 4.831, 21.034], [10.063, 1.331, 22.553], [9.732, 3.083, 20.741], [0.708, 10.077, 22.126], [3.126, 3.218, 13.53], [8.62, 1.33, 21.031], [2.003, 1.327, 22.49], [5.852, 5.179, 18.614], [9.517, 8.346, 16.763], [1.953, 6.586, 20.54], [10.06, 8.327, 22.558], [7.205, 3.085, 20.547], [9.382, 4.943, 15.268], [1.034, 0.026, 9.833], [0.928, 5.439, 10.632], [1.108, 3.09, 14.899], [3.813, 7.23, 14.591], [2.188, 2.964, 12.363], [10.204, 0.523, 14.169], [4.427, 4.795, 18.016], [9.523, 1.586, 15.161], [5.102, 5.039, 15.295], [7.453, 8.162, 13.992], [3.875, 6.776, 13.134], [3.217, 10.394, 16.766], [1.993, 0.397, 12.851], [7.991, 6.876, 10.162], [7.145, 3.8, 14.063], [7.329, 6.211, 14.619], [5.045, 2.68, 9.614]]}, "run_times": ["melt and quench of 2 cells with the learned potential PET-MAD, 64 runs (162 atoms): 1,854 to 4,591 s each on 4 vCPUs (AMD EPYC, Intel Xeon).", "r²SCAN relaxation, 128 runs (162 atoms): 320 to 6,192 s each on 16 vCPUs (AMD EPYC, Intel Xeon).", "HSE06 single point, 4 runs (162 atoms): 455 to 1,738 s each on 16 vCPUs (AMD EPYC, Intel Xeon)."]}